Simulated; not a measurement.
{"series": "Guests making the same hops into vacancies of amorphous Ru₃₇Ta₃₇N₂₆, in which only the guest changes", "guest": "Al", "host": "amorphous Ru₃₇Ta₃₇N₂₆", "what": "One Al atom on a site of Ru or Ta, hopping into a vacancy of that site's element beside it. A real glass needn't diffuse by vacancies, which can close up, above all when it's warm.", "method": "Plane-wave PAW DFT in our DFT code, in neutral cells at the host's own lattice, with a Gaussian smearing of 0.1 eV and no vibrational terms. r²SCAN relaxed the atoms to about 0.025 eV/Å, and ran climbing-image elastic bands to 0.06, at the one k-point (¼, ¼, ¼) and without the program's default test that a top has only one unstable direction. Its energies are single points with a search for lower electronic states, on a shifted 2×2×2 mesh, with a smooth cutoff centred on 510 eV, and are extrapolated to no smearing. PBEsol and RPBE have the same structures, scaled to the host's volume in that functional, with no relaxation or search of their own, so a very low barrier can come out negative. They start from r²SCAN's state, or for a foreign guest from V to Ni afresh, with a moment on it.", "search": "The learned potential PET-MAD-S 1.6 tried 24 random vacancies, each with up to three of its nearest like atoms. 21 stayed open at both ends of a hop with a barrier, and each took its easiest such hop. r²SCAN ran 12 of them for the host's own atom, and these are among those that it confirmed. So they aren't a fair sample of all its sites, and probably favour that atom over a guest. A guest starts from that atom's band. The potential also relaxed three bowed paths for it, and r²SCAN ran the lowest that went another way, if that was about as low. Other neighbours' hops, and the vacancy's way back round the guest, weren't tried.", "definitions": "The substitution energy is that of exchanging a host atom for the guest, with both elements as reservoirs. It and the binding count from any lower state to which the host relaxed once its atom was put back (host_settled_by_eV). A vacancy's formation energy is against its own element too. The binding is positive where the guest makes the vacancy cheaper to form. The barrier is the path's top over its start. The activation over the host's own atom is the guest's barrier, less that atom's on the same hop and less the binding. An element's reference is its crystal, relaxed in each functional: face-centred cubic Al; hexagonal close-packed Ru; body-centred cubic Ta. A rate is (kT/h) exp(−barrier/kT), with that prefactor assumed, for a guest that is already at the start. It ignores the hop back, and so is no rate of diffusion. Neighbours lie within 0.45 Å of the sum of the two covalent radii. Charges and volumes are Bader's, and are null where the program warned of unstable basins at or beside the guest, and for Be, whose charges proved erratic. Moments are Hirshfeld's, and in a host that is otherwise no magnet a small one on the cell alone may be an artefact. atoms_near lists those within 3.6 Å of the guest, by their x, y and z from it in Å. band is at the one k-point, and gives each image's distance of the guest from its start in Å, and its energy in eV. Of the other bands, an unfinished one was usually stopped as too high, so its top is no saddle, and one to no well ends under 0.05 eV below its top. band's_warnings are the program's own codes. estimated_change_at_a_relaxed_volume_eV comes from the pressures and the bulk modulus, and isn't included in any value.", "lab_check": "This sort of host hasn't been checked. In metallic glasses, changes between guests in the main method's mean activation over the host's own atom missed those in measured activation energies of diffusion by 105% of their size.", "known_errors": "Sites differ, and one guest's barriers in one host scatter by a median 60% of their mean. A missed path leaves a barrier too high. Twice as many bowed paths from another seed moved 48 barriers by a mean of 0.000 eV (0.0% of their mean size). Going from the one k-point to the mesh moved 1309 barriers of voids and vacancies by a mean of 0.05 eV (5% of their mean size), and a 3×3×3 mesh then moved 16 voids' barriers by a mean of 0.02 eV (1% of their mean size). VASP's r²SCAN, on the same structures, differed from 23 barriers by a mean of 0.005 eV (0.5% of their mean size). The test of a top's order left 13 voids' barriers unchanged, 12 of them in metallic glasses. Three more, in trial cells of nitrides, gave no comparison, as the repeat found a lower start. No larger cell was tried.", "the_host": {"cells": "3 periodic cells with no surface, chosen from four or five for a low energy and no strong Bragg peak, though so small a cell can be partly ordered or demixed. Learned potentials quenched them from the melt (NEP89, under 1 GPa, at about 40 and 100 K/ps), with springs to keep hot anions from pairing. The learned PET-MAD-S 1.6 annealed each briefly and kept whichever of 540 or more local disturbances, swaps of unlike atoms among them, lowered it, and r²SCAN relaxed it to about zero stress. Such a glass can still settle further, and a deposited film can be more porous, less pure or crystalline.", "atoms_in_a_cell": {"N": 28, "Ru": 40, "Ta": 40}, "in_r²SCAN_without_spin": {"density_g_cm3": 13.24, "one_cell's_rough_bulk_modulus_GPa": 230, "states_at_the_Fermi_level_per_eV_and_atom": 0.48, "mean_Bader_charges_e": {"N": -1.59, "Ru": -0.57, "Ta": 1.68}}}, "over_the_hops": {"on_Ru_sites": {"substitution_energy_eV": {"count": 2, "mean": {"r²SCAN": -0.45, "PBEsol": -0.55, "RPBE": -0.49}, "r²SCAN's_range": [-0.73, -0.17], "r²SCAN's_standard_error": 0.28, "methods'_agreement_beyond_0.05_eV": {"on_each_member's_sign": {"agree": 2, "disagree": 0}, "on_each_pair's_order": {"agree": 1, "disagree": 0}}}, "binding_to_the_vacancy_eV": {"count": 1, "mean": {"r²SCAN": 0.5, "PBEsol": 0.04, "RPBE": 0.29}, "methods'_agreement_beyond_0.05_eV": {"on_each_member's_sign": {"agree": 0, "disagree": 0, "too_close_to_tell": 1}}}, "barrier_eV": {"count": 1, "mean": {"r²SCAN": 1.71, "PBEsol": 1.44, "RPBE": 1.54}, "methods'_agreement_beyond_0.05_eV": {"on_each_member's_sign": {"agree": 1, "disagree": 0}}}, "activation_over_the_host's_own_atom_eV": {"count": 1, "mean": {"r²SCAN": -0.88, "PBEsol": -0.65, "RPBE": -0.73}, "methods'_agreement_beyond_0.05_eV": {"on_each_member's_sign": {"agree": 1, "disagree": 0}}}}, "on_Ta_sites": {"substitution_energy_eV": {"count": 2, "mean": {"r²SCAN": 0.76, "PBEsol": 0.86, "RPBE": 0.79}, "r²SCAN's_range": [0.72, 0.79], "r²SCAN's_standard_error": 0.04, "methods'_agreement_beyond_0.05_eV": {"on_each_member's_sign": {"agree": 2, "disagree": 0}, "on_each_pair's_order": {"agree": 0, "disagree": 0, "too_close_to_tell": 1}}}, "binding_to_the_vacancy_eV": {"count": 2, "mean": {"r²SCAN": 0.15, "PBEsol": 0.22, "RPBE": 0.2}, "r²SCAN's_range": [-0.21, 0.52], "r²SCAN's_standard_error": 0.37, "methods'_agreement_beyond_0.05_eV": {"on_each_member's_sign": {"agree": 2, "disagree": 0}, "on_each_pair's_order": {"agree": 1, "disagree": 0}}}, "barrier_eV": {"count": 2, "mean": {"r²SCAN": 0.63, "PBEsol": 0.62, "RPBE": 0.58}, "r²SCAN's_range": [0.43, 0.82], "r²SCAN's_standard_error": 0.19, "methods'_agreement_beyond_0.05_eV": {"on_each_member's_sign": {"agree": 2, "disagree": 0}, "on_each_pair's_order": {"agree": 1, "disagree": 0}}}, "activation_over_the_host's_own_atom_eV": {"count": 2, "mean": {"r²SCAN": -1.03, "PBEsol": -1.16, "RPBE": -1.12}, "r²SCAN's_range": [-1.17, -0.89], "r²SCAN's_standard_error": 0.14, "methods'_agreement_beyond_0.05_eV": {"on_each_member's_sign": {"agree": 2, "disagree": 0}, "on_each_pair's_order": {"agree": 1, "disagree": 0}}}}}, "hops": [{"hop": 1, "cell": 1, "between_sites_of": "Ru", "no_barrier": "The guest hardly rests at its start, as its path rises by under 0.05 eV, on the band or in the single points.", "no_binding": "The pair falls from its start with hardly any barrier, so that is no resting place.", "substitution_energy_eV": {"r²SCAN": -0.73, "PBEsol": -0.73, "RPBE": -0.72}, "barrier_of_the_host's_own_atom_eV": {"r²SCAN": 0.83, "PBEsol": 0.74, "RPBE": 0.73}, "vacancy's_formation_energy_with_no_guest_eV": {"PBEsol": 1.61, "RPBE": 1.44}, "in_r²SCAN": {"with_no_vacancy": {"distance_from_the_site_Å": 0.1, "neighbours": {"Ru": {"count": 6, "shortest_Å": 2.46, "mean_Å": 2.67}, "Ta": {"count": 4, "shortest_Å": 2.73, "mean_Å": 2.8}}, "charge_e": 1.76, "volume_Å³": 6.4, "moment_μB": 0.0}, "at_the_start": {"neighbours": {"Ru": {"count": 5, "shortest_Å": 2.53, "mean_Å": 2.68}, "Ta": {"count": 5, "shortest_Å": 2.72, "mean_Å": 2.91}}, "charge_e": 1.59, "volume_Å³": 8.0, "moment_μB": 0.0, "atoms_near": "Ru 0.27 -1.19 2.22; Ru -1.55 1.13 -1.69; Ru 1.17 1.36 2.03; Ta -2.36 -1.07 0.83; Ta 2.42 1.27 -0.10; Ru -0.44 -2.71 -0.09; Ta 0.79 0.24 -2.69; Ru -1.49 0.88 2.29; Ta -0.74 2.97 0.32; Ta -1.63 -1.47 -2.35; Ru 0.83 2.72 -1.77"}}}, {"hop": 2, "cell": 1, "between_sites_of": "Ta", "barrier_eV": {"r²SCAN": 0.82, "PBEsol": 0.75, "RPBE": 0.86}, "end_over_start_eV": {"r²SCAN": 0.71, "PBEsol": 0.73, "RPBE": 0.78}, "substitution_energy_eV": {"r²SCAN": 0.79, "PBEsol": 0.88, "RPBE": 0.85}, "binding_to_the_vacancy_eV": {"r²SCAN": 0.52, "PBEsol": 0.57, "RPBE": 0.55}, "activation_over_the_host's_own_atom_eV": {"r²SCAN": -1.17, "PBEsol": -1.26, "RPBE": -1.26}, "barrier_of_the_host's_own_atom_eV": {"r²SCAN": 1.47, "PBEsol": 1.43, "RPBE": 1.57}, "vacancy's_formation_energy_with_no_guest_eV": {"r²SCAN": 2.0, "PBEsol": 2.26, "RPBE": 1.8}, "log10_of_the_hop's_rate_per_s": {"100 °C": {"r²SCAN": 1.9, "PBEsol": 2.8, "RPBE": 1.3, "spread": 1.5}, "400 °C": {"r²SCAN": 7.0, "PBEsol": 7.6, "RPBE": 6.7, "spread": 0.9}}, "in_r²SCAN": {"with_no_vacancy": {"distance_from_the_site_Å": 0.1, "neighbours": {"N": {"count": 2, "shortest_Å": 1.96, "mean_Å": 2.04}, "Ru": {"count": 4, "shortest_Å": 2.5, "mean_Å": 2.72}, "Ta": {"count": 7, "shortest_Å": 2.79, "mean_Å": 3.07}}, "charge_e": 2.08, "volume_Å³": 5.5, "moment_μB": 0.0}, "at_the_start": {"neighbours": {"N": {"count": 2, "shortest_Å": 1.9, "mean_Å": 1.92}, "Ru": {"count": 4, "shortest_Å": 2.53, "mean_Å": 2.7}, "Ta": {"count": 4, "shortest_Å": 2.84, "mean_Å": 3.04}}, "charge_e": 2.1, "volume_Å³": 5.7, "moment_μB": 0.0, "atoms_near": "N -1.09 -1.55 -0.09; N -1.32 1.38 -0.37; Ru 0.13 2.41 0.76; Ru 1.73 -0.54 -1.85; Ru 0.11 1.78 -1.94; Ta 0.35 -2.59 -1.11; Ta 2.65 1.09 0.26; N 1.14 -2.55 0.94; Ru 1.50 -1.05 2.44; Ta -0.85 -2.38 1.89; N -2.03 -0.41 2.42; Ta -2.28 1.76 1.55; Ta -0.49 0.40 3.45; Ta 3.04 -1.74 0.34; Ru 1.67 1.67 2.63"}, "at_the_top": {"neighbours": {"N": {"count": 2, "shortest_Å": 1.91, "mean_Å": 1.91}, "Ru": {"count": 2, "shortest_Å": 2.43, "mean_Å": 2.51}, "Ta": {"count": 2, "shortest_Å": 2.74, "mean_Å": 2.86}}, "charge_e": 2.17, "volume_Å³": 5.8, "moment_μB": 0.0, "atoms_near": "N -0.41 -1.39 1.25; N -0.70 1.58 0.82; Ru 0.90 2.17 -0.62; N -2.29 -0.50 -1.07; Ru 2.52 -0.38 -0.42; Ta 1.15 -2.45 0.42; Ta -2.13 -2.04 0.37; Ru 0.98 -1.82 -2.42; Ru 0.82 2.49 2.04; Ru 2.00 0.87 -2.55; Ta -1.52 -1.57 -2.70; Ta -3.38 0.82 0.29"}, "moving_most_across_the_top": "the guest", "at_the_end": {"neighbours": {"N": {"count": 3, "shortest_Å": 1.95, "mean_Å": 1.97}, "Ru": {"count": 2, "shortest_Å": 2.45, "mean_Å": 2.56}, "Ta": {"count": 4, "shortest_Å": 2.8, "mean_Å": 3.06}}, "charge_e": 2.26, "volume_Å³": 5.0, "moment_μB": 0.0}, "jump_Å": 1.82, "neighbours_left_behind": 5, "other_atoms_that_moved_over_1_Å": [], "band": [[0.0, 0.0], [0.2, 0.28], [0.3, 0.35], [0.6, 0.26], [0.6, 0.29], [0.3, 0.34], [0.1, 0.03], [0.3, 0.06], [0.9, 0.45], [1.7, 0.8], [1.8, 0.66]], "other_bands'_tops_eV": ["0.80"], "moved_with_spin": false, "rise_in_the_cell's_pressure_from_start_to_top_GPa": -0.48, "estimated_change_at_a_relaxed_volume_eV": {"barrier": -0.05}}}, {"hop": 3, "cell": 2, "between_sites_of": "Ta", "barrier_eV": {"r²SCAN": 0.43, "PBEsol": 0.49, "RPBE": 0.3}, "end_over_start_eV": {"r²SCAN": 0.14, "PBEsol": 0.22, "RPBE": -0.01}, "substitution_energy_eV": {"r²SCAN": 0.72, "PBEsol": 0.85, "RPBE": 0.72}, "binding_to_the_vacancy_eV": {"r²SCAN": -0.21, "PBEsol": -0.12, "RPBE": -0.15}, "activation_over_the_host's_own_atom_eV": {"r²SCAN": -0.89, "PBEsol": -1.07, "RPBE": -0.98}, "barrier_of_the_host's_own_atom_eV": {"r²SCAN": 1.54, "PBEsol": 1.68, "RPBE": 1.43}, "vacancy's_formation_energy_with_no_guest_eV": {"r²SCAN": 2.91, "PBEsol": 3.19, "RPBE": 2.65}, "log10_of_the_hop's_rate_per_s": {"100 °C": {"r²SCAN": 7.0, "PBEsol": 6.2, "RPBE": 8.9, "spread": 2.7}, "400 °C": {"r²SCAN": 9.9, "PBEsol": 9.5, "RPBE": 10.9, "spread": 1.4}}, "in_r²SCAN": {"with_no_vacancy": {"distance_from_the_site_Å": 0.2, "neighbours": {"N": {"count": 3, "shortest_Å": 1.95, "mean_Å": 1.98}, "Ru": {"count": 3, "shortest_Å": 2.6, "mean_Å": 2.77}, "Ta": {"count": 5, "shortest_Å": 2.9, "mean_Å": 3.07}}, "charge_e": 2.34, "volume_Å³": 4.7, "moment_μB": 0.0}, "at_the_start": {"neighbours": {"N": {"count": 3, "shortest_Å": 1.87, "mean_Å": 1.97}, "Ru": {"count": 2, "shortest_Å": 2.59, "mean_Å": 2.63}, "Ta": {"count": 4, "shortest_Å": 2.93, "mean_Å": 3.13}}, "charge_e": 2.34, "volume_Å³": 4.7, "moment_μB": 0.0, "atoms_near": "N -0.53 -1.66 0.69; N 1.90 -0.32 0.35; N 0.35 1.78 1.00; Ru 0.07 0.18 -2.58; Ru -2.23 0.53 -1.38; Ta 2.46 0.62 -1.45; Ta 2.29 1.39 1.58; Ta -2.50 -1.87 0.38; Ru -1.34 2.85 -0.07; Ta -3.02 1.07 0.96; Ru -1.90 -1.82 -2.27; N -2.72 -0.66 2.11; Ta 0.01 -3.49 0.80"}, "at_the_top": {"neighbours": {"N": {"count": 1, "shortest_Å": 1.85, "mean_Å": 1.85}, "Ru": {"count": 5, "shortest_Å": 2.39, "mean_Å": 2.81}, "Ta": {"count": 3, "shortest_Å": 2.99, "mean_Å": 3.02}}, "charge_e": 2.05, "volume_Å³": 6.7, "moment_μB": 0.0, "atoms_near": "N -0.71 -0.51 1.63; Ru -0.18 1.76 -1.61; N 1.82 0.98 1.38; Ru -2.27 -0.43 -1.37; N 1.55 -2.18 1.01; Ru 2.06 0.28 -2.07; Ru 0.00 -0.92 -2.81; Ta 2.09 2.10 -0.36; Ta -2.67 -0.54 1.32; Ta -0.14 -2.30 2.00; Ru -2.37 1.92 -0.27; Ta 2.99 -0.59 1.61; Ru 2.76 -2.23 -0.61"}, "moving_most_across_the_top": "the guest", "at_the_end": {"neighbours": {"N": {"count": 1, "shortest_Å": 1.9, "mean_Å": 1.9}, "Ru": {"count": 5, "shortest_Å": 2.54, "mean_Å": 2.7}, "Ta": {"count": 3, "shortest_Å": 2.93, "mean_Å": 3.09}}, "charge_e": 1.93, "volume_Å³": 6.9, "moment_μB": 0.0}, "jump_Å": 2.49, "neighbours_left_behind": 6, "other_atoms_that_moved_over_1_Å": [], "band": [[0.0, 0.0], [0.0, 0.01], [0.3, 0.05], [0.7, 0.07], [1.3, 0.25], [1.8, 0.37], [2.1, 0.3], [2.3, 0.21], [2.5, 0.12]], "moved_with_spin": false, "rise_in_the_cell's_pressure_from_start_to_top_GPa": 1.32, "estimated_change_at_a_relaxed_volume_eV": {"barrier": 0.05}}}, {"hop": 4, "cell": 3, "between_sites_of": "Ru", "barrier_eV": {"r²SCAN": 1.71, "PBEsol": 1.44, "RPBE": 1.54}, "end_over_start_eV": {"r²SCAN": 1.55, "PBEsol": 1.41, "RPBE": 1.41}, "substitution_energy_eV": {"r²SCAN": -0.17, "PBEsol": -0.36, "RPBE": -0.26}, "binding_to_the_vacancy_eV": {"r²SCAN": 0.5, "PBEsol": 0.04, "RPBE": 0.29}, "activation_over_the_host's_own_atom_eV": {"r²SCAN": -0.88, "PBEsol": -0.65, "RPBE": -0.73}, "barrier_of_the_host's_own_atom_eV": {"r²SCAN": 2.09, "PBEsol": 2.05, "RPBE": 1.98}, "vacancy's_formation_energy_with_no_guest_eV": {"r²SCAN": 0.49, "PBEsol": 0.74, "RPBE": 0.46}, "log10_of_the_hop's_rate_per_s": {"100 °C": {"r²SCAN": -10.1, "PBEsol": -6.6, "RPBE": -8.0, "spread": 3.5}, "400 °C": {"r²SCAN": 0.4, "PBEsol": 2.4, "RPBE": 1.6, "spread": 2.0}}, "in_r²SCAN": {"with_no_vacancy": {"distance_from_the_site_Å": 0.3, "neighbours": {"Ru": {"count": 3, "shortest_Å": 2.59, "mean_Å": 2.72}, "Ta": {"count": 7, "shortest_Å": 2.8, "mean_Å": 2.98}}, "charge_e": 1.17, "volume_Å³": 9.8, "moment_μB": 0.0}, "at_the_start": {"neighbours": {"N": {"count": 2, "shortest_Å": 1.9, "mean_Å": 1.92}, "Ru": {"count": 4, "shortest_Å": 2.77, "mean_Å": 2.82}, "Ta": {"count": 6, "shortest_Å": 2.71, "mean_Å": 2.94}}, "charge_e": 1.82, "volume_Å³": 6.6, "moment_μB": 0.0, "atoms_near": "N 0.44 -1.80 -0.40; N 1.02 0.81 -1.43; Ta -1.88 0.08 1.95; Ta -0.99 1.48 -2.11; Ru -1.32 2.32 0.74; Ru -0.98 -1.60 -2.08; Ru -2.76 0.21 -0.59; Ta 1.33 2.50 -0.29; Ru 0.64 1.44 2.40; Ta 0.80 -1.13 2.58; Ta -1.37 -2.79 0.24; Ta 1.72 -1.91 -2.01; N 2.67 -1.57 1.68; N -0.16 -2.95 2.01"}, "at_the_top": {"neighbours": {"N": {"count": 2, "shortest_Å": 1.9, "mean_Å": 1.92}, "Ru": {"count": 1, "shortest_Å": 2.49, "mean_Å": 2.49}, "Ta": {"count": 8, "shortest_Å": 2.66, "mean_Å": 3.03}}, "charge_e": 1.9, "volume_Å³": 7.4, "moment_μB": 0.0}, "moving_most_across_the_top": "N, 3.0 Å from the guest", "at_the_end": {"neighbours": {"N": {"count": 2, "shortest_Å": 1.89, "mean_Å": 1.91}, "Ru": {"count": 1, "shortest_Å": 2.44, "mean_Å": 2.44}, "Ta": {"count": 7, "shortest_Å": 2.7, "mean_Å": 3.0}}, "charge_e": 1.93, "volume_Å³": 7.3, "moment_μB": 0.0}, "jump_Å": 2.97, "neighbours_left_behind": 10, "other_atoms_that_moved_over_1_Å": [], "band": [[0.0, 0.0], [0.0, 0.35], [0.3, 0.62], [1.1, 1.24], [1.7, 1.52], [2.2, 1.58], [2.7, 1.63], [2.9, 1.71], [3.0, 1.54]], "moved_with_spin": false, "rise_in_the_cell's_pressure_from_start_to_top_GPa": 0.66, "estimated_change_at_a_relaxed_volume_eV": {"barrier": 0.02}}}], "run_times": ["r²SCAN relaxations and elastic bands in our DFT code, for a hop into a vacancy, 4 runs (107 atoms): 36 to 71 s each on one H200.", "searches for lower electronic states, and single points in r²SCAN, PBEsol and RPBE, in our DFT code, 10 runs (107 to 108 atoms): 45 to 153 s each on one H200.", "a search for paths on the learned potential PET-MAD-S 1.6, 4 runs (107 atoms): 53 to 622 s each on 4 vCPUs (AMD EPYC, Intel Xeon).", "r²SCAN relaxations and elastic bands in our DFT code, for a hop into a vacancy, 4 runs (107 atoms): 827 to 1,732 s each on 16 vCPUs (AMD EPYC).", "r²SCAN relaxations in our DFT code, of a guest on the host's site, 4 runs (108 atoms): 314 to 467 s each on 8 vCPUs (AMD EPYC, Intel Xeon).", "searches for lower electronic states, and single points in r²SCAN, PBEsol and RPBE, in our DFT code, 4 runs (108 atoms): 1,357 to 1,840 s each on 16 vCPUs (AMD EPYC).", "r²SCAN relaxation of an element's crystal in our DFT code, 3 runs (1 to 2 atoms): 6 to 12 s each on 8 vCPUs (AMD EPYC).", "PBEsol relaxation of an element's crystal in our DFT code, 3 runs (1 to 2 atoms): 5 to 9 s each on 8 vCPUs (AMD EPYC).", "RPBE relaxation of an element's crystal in our DFT code, 3 runs (1 to 2 atoms): 6 to 9 s each on 8 vCPUs (AMD EPYC).", "searches for lower electronic states, and single points in r²SCAN, PBEsol and RPBE, in our DFT code (108 atoms): 48 s on one H100."]}